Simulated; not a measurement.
{"formula": "LaYMg3", "space_group": "Imma", "property": "orbital make-up of the electronic states", "method": {"name": "r²SCAN, with Löwdin's projections of the states", "program": "our DFT code", "known_error": "In our tests on 61 crystals, our DFT code and VASP agreed within 0.05 eV on a centre and 1 point on a share nine times in ten, but another choice of orbitals often changes a share by 10 to 60% of itself, and typically moves a centre by 0.1 eV, or by 0.3 for an early metal's d and 0.7 for a metal's p."}, "notes": ["Our DFT code projects the states on free atoms' orbitals, made orthogonal by Löwdin's method, and our own script averages over energy, so counts and shares are approximate.", "A shell's centre is the mean energy of the middle 80% of its filled states, over all its element's atoms, and its marks are the means around their 10% and 90% points. Its count includes its share of the bonds, so a formally empty shell has one too.", "Energies are from the Fermi level, and states are counted down to −12 eV, or −17 for La 5d and Y 4d. A shell may have gaps between its marks, so its centre is a mean and needn't be a level. Weight in a distant band can pull a mark far out, and the centre too.", "Densities of states are of both spins, and are converged to about 5%, except beside narrow peaks and in dips. Those at the Fermi level are averaged over about 0.1 eV, so beside a steep edge they take in its tail.", "The rest of the states lies in shells that aren't named, such as most elements' outer s, or in no orbital, as between the atoms. Most metals' empty p shells aren't projected on, so their neighbours' counts and shares take in part of that weight.", "The d shells of La and Y are wide enough to take in part of the neighbours' states, so their weight in the filled states and at the Fermi level can be too high.", "The f shell of La is empty in the free atom, so its count is mixed in from other states, and its weight in the filled states and at the Fermi level depends much on the projection."], "caution": "The crystal's structure or ground state is in some doubt; see the notes after the results.", "values": {"filled_shells": {"La 5d": {"electrons_per_atom": 3.0, "centre_eV": -1.1, "lower_mark_eV": -2.9, "upper_mark_eV": -0.2}, "La 4f": {"electrons_per_atom": 0.1, "centre_eV": -0.62, "lower_mark_eV": -1.9, "upper_mark_eV": -0.1}, "Y 4d": {"electrons_per_atom": 2.5, "centre_eV": -1.1, "lower_mark_eV": -2.8, "upper_mark_eV": -0.2}}, "states_at_the_fermi_level_per_eV_per_atom": 0.71, "mean_states_per_eV_per_atom_in_ranges_from_the_fermi_level": {"−1.5 to 0 eV": 0.78, "−0.3 to 0 eV": 1.01, "0 to 0.3 eV": 0.64, "0 to 1.5 eV": 0.83}, "shares_at_the_fermi_level_percent": {"La 5d": 34, "Y 4d": 32, "La 4f": 3, "the rest": 31}, "states_at_the_fermi_level_per_eV_per_atom_of_its_element": {"La 5d": 1.21, "La 4f": 0.11, "Y 4d": 1.13}}, "structure": {"cell": {"a": 5.322, "b": 19.504, "c": 10.839}, "sites": [["La", "8h", 0, 0.0476, 0.1183], ["Y", "4e", 0, 0.25, 0.1166], ["Y", "4e", 0, 0.25, 0.618], ["Mg", "8h", 0, 0.0653, 0.5999], ["Mg", "8h", 0, 0.1433, 0.8596], ["Mg", "8h", 0, 0.1566, 0.3672]], "relaxed_in": "r²SCAN", "starting_structure": "a calculated one from the Alexandria database"}, "ground_state": {"method": "r²SCAN", "program": "our DFT code", "energy_above_hull_meV_per_atom": 66, "magnetic_order": "ferromagnetic", "kind_of_order_is_decided_in_this_method": false}, "notes_on_the_results": {"notes": ["Within 1.5 eV of the Fermi level the density of states, per eV and atom and averaged over about 0.1 eV, is highest (1.11) at −0.25 eV. Within 1.5 eV of the Fermi level it is lowest (0.45) at −1.35 eV.", "The remaining notes are on the crystal's structure and ground state.", "The magnetic order is undecided, since the lowest states are too close to rank with confidence. DFT often gives a metal weak moments that the real one lacks, so this one's may not be real."]}, "run_times": {"this_property": ["Our DFT code, r²SCAN single point with density of states, 2 runs (20 atoms, 7×7×7 k-mesh, 13×13×13 k-mesh for the density of states, spin-polarised): 8.6 to 12 min each on 16 vCPUs (Intel Xeon)."]}}